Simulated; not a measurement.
{"formula": "BaMgSn2", "space_group": "Pnma", "property": "plasma frequency and Fermi velocity", "method": {"name": "r²SCAN", "program": "The DFT code and BoltzTraP2 26.3.1", "known_error": "In our tests on 28 metals, its plasma frequencies missed the measured ones by 13% in the median and were mostly too high, most of all in the magnets Fe and FeSn, at 1.7 and 2.6 times the measured."}, "notes": ["BoltzTraP2 interpolated the bands from 1326 irreducible k-points. The sums over the Fermi surface are at 300 K, without spin–orbit coupling. The plasma frequency is Drude's, unscreened. All electrons are taken to have one mean free path λ, which isn't calculated. Correlations that make electrons heavier are left out."], "values": {"plasma_frequency_eV": 1.5, "rms_fermi_velocity_1e5_m_per_s": 4.18, "resistivity_times_mean_free_path_1e-16_ohm_m2": 99.8, "lowest_plasma_frequency_eV": 0.82, "highest_plasma_frequency_eV": 2.04, "resistivity_times_mean_free_path_along_best_axis_1e-16_ohm_m2": 60.6, "resistivity_times_mean_free_path_along_worst_axis_1e-16_ohm_m2": 284}, "structure": {"cell": {"a": 8.541, "b": 4.733, "c": 12.586}, "sites": [["Ba", "4c", 0.1415, 0.25, 0.1305], ["Mg", "4c", 0.0192, 0.25, 0.6416], ["Sn", "4c", 0.1637, 0.25, 0.4317], ["Sn", "4c", 0.1709, 0.25, 0.8433]], "relaxed_in": "r²SCAN", "starting_structure": "a calculated one from the Alexandria database"}, "ground_state": {"method": "r²SCAN", "program": "dft", "energy_above_hull_meV_per_atom": 52, "magnetic_order": "none"}, "notes_on_the_results": {"notes": ["The plasma frequency is 2.04 eV along b, 1.37 along a and 0.82 along c, with a root mean square of 1.50. On their own k-mesh, these sums have 0.16 states per eV and atom at the Fermi level.", "The resistivity times λ is 60.6 × 10⁻¹⁶ Ω m² along b, 99.5 along a and 284 along c, with a harmonic mean of 99.8."]}, "run_times": {"this_property": ["r²SCAN single point with band energies, 9 runs (16 atoms, 108 k-points): from 15 s (bands at 36 k-points) to 2.1 min (bands at 1,326 k-points) on 16 vCPUs, summing to 7.2 min.", "BoltzTraP2, band interpolation and Boltzmann transport, 5 runs (16 atoms, 7 bands): from 3 s (36 irreducible k-points) to 8 s (1,326 irreducible k-points) on 4 vCPUs (AMD EPYC), summing to 24 s.", "Together these used 1.9 vCPU-hours."]}}